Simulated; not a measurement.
{"formula": "BaSrSnO4", "space_group": "Cmcm", "property": "Raman spectrum", "method": {"name": "harmonic modes at Γ, from force constants, Born charges and Raman tensors by perturbation theory in r²SCAN, with Placzek's formula for a powder's areas at 532 nm and 300 K, off resonance", "program": "The DFT code, with our own scripts for the modes, their symmetries and their areas", "known_error": "In our tests on 40 insulators, half of 110 measured Raman lines were met within 1.4%, and nine in ten within 7%; none of those crystals had an imaginary mode at Γ."}, "notes": ["Strongest means of largest area. Widths aren't calculated, and a narrow line may stand taller.", "Only a few kinds of bond are examined in naming a mode's motion, so it may also stretch others.", "Wavevectors q are in the reciprocal axes of the conventional cell. After ≡ comes the shortest equivalent one.", "The values leave out spin–orbit coupling.", "The remaining notes are on the crystal's structure and ground state.", "The gap in r²SCAN is typically 20 to 30% too narrow, by our tests."], "caution": "Some of these results are doubtful; see the notes after them.", "structure": {"cell": {"a": 5.811, "b": 12.981, "c": 5.814}, "sites": [["Ba", "4c", 0, 0.1009, 0.25], ["Sr", "4c", 0, 0.3935, 0.25], ["Sn", "4c", 0, 0.7478, 0.25], ["O", "4c", 0, 0.5872, 0.25], ["O", "4c", 0, 0.9057, 0.25], ["O", "8d", 0.25, 0.25, 0]], "relaxed_in": "r²SCAN", "starting_structure": "a calculated one from the Alexandria database"}, "values": {"lines_allowed_by_symmetry": 15, "strongest_line_cm-1": null, "strongest_line_percent_of_area": null, "strongest_line_efficiency_1e-9_per_cm_per_sr": null, "total_efficiency_1e-9_per_cm_per_sr": null, "lines": [{"frequency_cm-1": 67, "symmetry": "B1g", "area_percent_of_strongest": null, "kinetic_energy_and_motion": "Sr 90%"}, {"frequency_cm-1": 68, "symmetry": "B3g", "area_percent_of_strongest": null, "kinetic_energy_and_motion": "Sr 87%"}, {"frequency_cm-1": 98, "symmetry": "B1g", "area_percent_of_strongest": null, "kinetic_energy_and_motion": "Ba 97%"}, {"frequency_cm-1": 110, "symmetry": "B3g", "area_percent_of_strongest": null, "kinetic_energy_and_motion": "Ba 95%"}, {"frequency_cm-1": 116, "symmetry": "Ag", "area_percent_of_strongest": null, "kinetic_energy_and_motion": "Ba 51%, Sr 42%"}, {"frequency_cm-1": 175, "symmetry": "Ag", "area_percent_of_strongest": null, "kinetic_energy_and_motion": "Sr 56%, Ba 44%"}, {"frequency_cm-1": 196, "symmetry": "B1g", "area_percent_of_strongest": null, "kinetic_energy_and_motion": "O 65%, Sn 30%"}, {"frequency_cm-1": 208, "symmetry": "Ag", "area_percent_of_strongest": null, "kinetic_energy_and_motion": "Sn 86%"}, {"frequency_cm-1": 223, "symmetry": "B3g", "area_percent_of_strongest": null, "kinetic_energy_and_motion": "O 57%, Sn 38%"}, {"frequency_cm-1": 244, "symmetry": "B3g", "area_percent_of_strongest": null, "kinetic_energy_and_motion": "O 85%"}, {"frequency_cm-1": 245, "symmetry": "B1g", "area_percent_of_strongest": null, "kinetic_energy_and_motion": "O 92%"}, {"frequency_cm-1": 321, "symmetry": "B1g", "area_percent_of_strongest": null, "kinetic_energy_and_motion": "Sn 61%, O 34%"}, {"frequency_cm-1": 333, "symmetry": "B3g", "area_percent_of_strongest": null, "kinetic_energy_and_motion": "Sn 46%, O 46%"}, {"frequency_cm-1": 506, "symmetry": "Ag", "area_percent_of_strongest": null, "kinetic_energy_and_motion": "O 94%; stretches Sn–O"}, {"frequency_cm-1": 566, "symmetry": "Ag", "area_percent_of_strongest": null, "kinetic_energy_and_motion": "O 97%; stretches Sn–O"}], "optical_modes_by_where_symmetry_allows_them": {"Raman": "5Ag + 5B1g + 5B3g", "infrared": "7B1u + 7B2u + 7B3u", "neither Raman nor infrared": "3Au"}, "mean_electronic_permittivity": 3.83}, "ground_state": {"method": "r²SCAN", "program": "dft", "energy_above_hull_meV_per_atom": 18, "magnetic_order": "none"}, "notes_on_the_results": {"notes": ["By the unsettled areas, the line of largest area, at 566 cm⁻¹ and of symmetry Ag, has an efficiency of 97.3 × 10⁻⁹ per cm and steradian, and 55% of the area of all the lines. Together, they have 176 × 10⁻⁹ per cm and steradian.", "No strongest line or area counts as a value, since the structure is unstable as calculated.", "In the vibration at 566 cm⁻¹, with the largest move of an atom taken as 0.1 Å, the first-order changes of length include 0.00 to +0.11 Å for Sn–O (2.05 to 2.08 Å long, and changing most at 2.05), −0.02 to +0.01 Å for Sr–O (2.52 to 2.92 Å long, and changing most at 2.52) and −0.10 to 0.00 Å for Ba–O (2.53 to 2.91 Å long, and changing most at 2.53).", "For the three strongest lines by the unsettled areas, the sites with at least 15% of the kinetic energy are: O2 (93%) in the Ag line at 566 cm⁻¹; O1 (91%) in the Ag line at 506 cm⁻¹; Sr (56%) and Ba (44%) in the Ag line at 175 cm⁻¹. An element's sites are numbered in the structure's order.", "An imaginary frequency means that in r²SCAN the crystal would distort along that vibration. Moving the atoms along the vibration at 53i cm⁻¹ would lower the space group to Cmc2_1.", "An imaginary mode, B1u at 53i cm⁻¹, isn't Raman-active, and so isn't among the lines.", "Its harmonic spectrum, by frozen waves, has a mode of 72i cm⁻¹ at the zone-boundary point q = (1, 0, 0) ≡ (0, 1, 0), so the crystal may distort at 0 K, and all of this is for the undistorted structure."]}, "run_times": {"this_property": ["r²SCAN DFPT Γ-point phonons, permittivity and Born charges with their ground state (14 atoms, 48 k-points, further k-points of its own for the field's response): 29 s on 16 vCPUs (AMD EPYC).", "r²SCAN DFPT Raman tensors and χ⁽²⁾ with their ground state (14 atoms, 3×3×3 k-mesh, 5×5×5 k-mesh for the density and further k-points of its own for the field's response): 52 s on 16 vCPUs (Intel Xeon).", "Together these used 22 vCPU-minutes."]}}